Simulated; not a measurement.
{"fragment": "SiH2", "formula": "SiH2", "face": "Mo(110)", "about": "Part of a network of reactions for the thermal atomic layer deposition of Mo on itself. The slab was cut from the crystal at rev-vdW-DF2's lattice (a = 3.149 Å), and is 6.7 Å thick, with its lowest 50% of atoms held. In rev-vdW-DF2's tests of this slab with Cl, CO and an adatom, a finer k-mesh than the energies' moved an energy of adsorption by up to 0.03 eV (1.5%), a wider cell (where the site was the same) by 0.02 eV (0.8%), and more held layers by 0.02 eV (0.9%), where the percentages are of those energies' mean size. ", "method": "Plane-wave PAW DFT. rev-vdW-DF2 made the structures and vibrations, from starts that learned potentials proposed, and r²SCAN+rVV10, optB88-vdW and RPBE are single points on those structures. optB88-vdW is close kin to rev-vdW-DF2, so their agreement shows little, and RPBE has no dispersion, so it binds large fragments too weakly. A star marks what is adsorbed. Each fragment is alone in its cell on a clean face, where a film that grows is crowded and rough. Energies are electronic, with no zero-point energy unless they say so. The slab is Mo64, with its lowest 32 atoms held, in a cell of 1.12 nm² by 22.5 Å, with a dipole correction. Its k-mesh is 2×2 shifted for structures and 3×3 for energies, which are extrapolated from a Gaussian smearing of 0.2 eV. Each energy had a search for lower electronic states. rev-vdW-DF2's also tested for a magnet, and the other methods have spin only where it found one. Free molecules and solids were relaxed in rev-vdW-DF2 too, in cells and meshes of their own, and each method has one cutoff for them and the slab. Atoms count as bonded within 1.22 times the sum of their covalent radii plus 0.1 Å, and hollows of different stacking aren't told apart. Wavenumbers are with the slab held still, so by the reduced mass the stretch of a bond to one of its atoms is too low, by up to about half where that atom is much the lighter.", "search": "The learned potential PET-MAD relaxed 32 starts, which were made by docking it at random sites. It then tried 16 changes to the lowest. Another learned potential relaxed 48 more starts. DFT relaxed 3 of the proposed structures.", "known_errors": ["Against 9 binding energies of H, O and small molecules on Ru, Rh and Ir, derived from measurements, the mean absolute error was 0.33 eV (29% of the mean size) in rev-vdW-DF2, 0.49 (43%) in r²SCAN+rVV10, 0.33 (29%) in optB88-vdW and 0.29 (25%) in RPBE. In rev-vdW-DF2, all of them were too strong. RPBE's error is mostly that of NH₃ and two alkanes, which it binds too weakly or not at all. In rev-vdW-DF2, 7 differences between them of over 0.2 eV (0.61 on average) were 25% off, and 100% had the right sign. So rev-vdW-DF2 missed our pass mark (0.2 eV and 25%, with differences under 50% off and 85% right in sign). Trends between faces are barely tested. No measured case had a halogen, a precursor or a large ligand, or was on Mo or a compound.", "A random 75 early fragments were searched again, about three times as hard and from another seed. In rev-vdW-DF2 that found a state over 0.1 eV lower (3% of a mean formation energy) in 6 of them, by at most 0.8 eV. The larger ones among them had had about 50 to 65 starts on PET-MAD, where later ones have 112."], "first_starts_that_became_something_else_on_PET-MAD": {"2 H* + Si*": 19, "SiH* + H*": 9}, "formation_energy_eV": {"reaction": "SiH4(g) → SiH2* + H2(g)", "rev-vdW-DF2": -1.81, "r²SCAN+rVV10": -2.0, "optB88-vdW": -1.67, "RPBE": -1.41, "range": "0.59 eV, 34% of their mean size (0.33 eV without RPBE)", "signs": "agree"}, "in_rev-vdW-DF2": {"bonded": "Si to 4 Mo; H to 1 Mo", "bonds_to_the_slab_Å": {"Si1–Mo(s)": [2.47, 2.48, 2.87, 2.89], "H3–Mo(s)": [1.84]}, "own_bonds_Å": {"Si1–H2": 1.5, "Si1–H3": 1.71}, "bader_charge_e": -0.45, "bader_charges_e": {"Si1": 0.7, "H2": -0.62, "H3": -0.53}, "work_function_eV": {"clean": 4.84, "with_it": 4.8}, "d_band_centre_of_the_bonded_atoms_when_clean_eV": -0.21, "largest_move_of_a_slab_atom_Å": 0.07, "wavenumbers_cm-1": "59 225 265 330 438 578 1078 1517 2112", "poses_and_their_eV_above_it_on_the_structures_mesh": [["Si to 4 Mo; H to 1 Mo", 0.0], ["Si to 4 Mo; H to 1 Mo", 0.14], ["Si to 3 Mo; H to 1 Mo (×2)", 0.39]], "structure_Å": "Si1 0.00 0.00 1.88; H2 -0.03 -0.03 3.38; H3 0.96 1.41 1.86; Mo(s) -0.93 -1.30 0.01; Mo(s) -1.84 1.28 0.06; Mo(s) 1.81 -1.29 0.07; Mo(s) 0.94 1.34 0.03"}, "run_times": ["a search for a fragment's poses with the learned potential PET-MAD (67 atoms): 83 s on 16 vCPUs (AMD EPYC).", "relaxations with a learned potential, and not DFT (67 atoms): 4 s on one shared H100.", "rev-vdW-DF2 relaxation of a slab, 4 runs (64 to 67 atoms): 29 to 50 s each on 16 vCPUs (AMD EPYC).", "rev-vdW-DF2 single point on a slab, with a search for lower electronic states, 3 runs (64 to 67 atoms): 19 to 309 s each on 16 vCPUs (AMD EPYC).", "r²SCAN+rVV10 single point on a slab, with a search for lower electronic states, 2 runs (64 to 67 atoms): 123 to 319 s each on 16 vCPUs (AMD EPYC, Intel Xeon).", "optB88-vdW single point on a slab, with a search for lower electronic states, 2 runs (64 to 67 atoms): 37 to 51 s each on 16 vCPUs (AMD EPYC).", "RPBE single point on a slab, with a search for lower electronic states, 2 runs (64 to 67 atoms): 29 to 32 s each on 16 vCPUs (AMD EPYC).", "rev-vdW-DF2 force constants of an adsorbate by finite differences in the DFT code (67 atoms): 169 s on 16 vCPUs (AMD EPYC)."]}